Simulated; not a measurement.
{"material": "HfO2 with Pr on 6.25% of the cation sites and compensating vacancies on 1.56% of the O sites, stress-free", "series": ["HfO2 with 2 X on cation sites and 1 anion vacancy, in a cell of 32 formula units, stress-free: the element X changes", "Fluorite oxides with 2 Pr on cation sites and 1 anion vacancy, in a cell of 32 formula units, stress-free: the host changes", "HfO2 with 2n Pr on cation sites and n anion vacancies, in a cell of 32 formula units, stress-free: the number n changes"], "method": "Plane-wave PAW DFT in our DFT code, with static nuclei, in a neutral periodic cell of 32 formula units, Hf30Pr2O63. Structures were searched with the learned potential PET-MAD, which also proposed the steps, and relaxed on r²SCAN+rVV10's forces at the k-point (¼, ¼, ¼). Values in r²SCAN, PBEsol and LDA are each relaxed again in that functional, on its own lattice, and HSE06's are single points on the r²SCAN+rVV10 structures. Energies, gaps and charges are taken on four k-points that include Γ, after a search for lower electronic states, which also tries spin in the main method, and in the others if the gap is narrow. A gap is between the last filled and the first empty level there, a defect's included. The smooth cutoff is centred at 570 eV, or 510 eV in HSE06. The cell's edges are free and its angles held, but for the monoclinic phase's own. The polar phase's long axis is a, its polar and spacer layers alternate along b, and its polar axis is c. Space groups are those of the pure oxides. Each phase was tested for a plateau by relaxing its atoms further, towards 0.001 eV/Å, and then its cell if they moved, and any fall of over 0.5 meV per formula unit was kept. The cations are in one fixed quasi-random arrangement. The 4f shell of Pr is held in the core. Coordinations are Hoppe's effective ones, with their weighted bond lengths. PET-MAD tried each compensating vacancy or guest anion on each site in turn, separately in each stress-free phase. The search for the tetragonal phase leans against forms in which Hf and Zr lose their eighth bond, and of two searches for a sevenfold phase, one that keeps it whole is preferred to one that half collapses. Two cells' levels are lined up by the mean electrostatic potential at their O atoms. There is no vibrational, surface or interface energy.", "known_errors": ["The checks against measurements give mean differences, for r²SCAN+rVV10 unless another method is named. Our marks were set beforehand. A value's is in brackets, and changes between compositions or stresses have to be within 50% of their size, with 80% going the right way.", "The polar phase's lattice constants, against measured ones of HfO2 with Ce, Y or Zr and of ZrO2: 0.6% off on 16 values (mark 1%). This met our marks.", "The HSE06 gap, against a film of Hf0.5Zr0.5O2: 6% too high on 1 value (mark 10%). This met our marks.", "The tetragonal phase's energy over the monoclinic's at 0 K, against the heats of that change in hot HfO2 and ZrO2: 28% too high on 2 values (mark 30%); the change is 98% off. This missed our marks.", "Whether the dopants with which one lab found a high remanent polarisation (Y, La, Sr, Ba, Nd, Sm and Er) favour polar over monoclinic HfO2, at 6.25%, more than those with a low one (Al, Ga, In, Mg, Co and Ni): 42 of 42 pairs go the right way. This met our marks. The order within either group wasn't tested.", "Which way HfO2's phases move with more Y, Sr, Ba, Mg or Ce, against experiment: 5 of 6 go the right way. This met our marks. The wrong one is Mg's.", "Other dopants weren't checked, nor the effects of vacancies or strain.", "VASP's r²SCAN+rVV10 differs by 6% on 23 energies (of 36 meV per formula unit on average).", "In undoped crystals, on 33 energies (of 47 meV per formula unit on average), the differences from the RPA are 6% for r²SCAN+rVV10, 33% for r²SCAN, 13% for PBEsol, 35% for LDA and 50% for HSE06.", "A doped cell's stress-free phases are searched twice, the second time harder. So a lower form may remain.", "Another quasi-random arrangement of the dopants changed 84 energies between phases by 24% on average, and 28 meV per formula unit at most."], "doubts": ["Some of these results are doubtful; see the notes after them."], "energy_over_the_polar_phase_meV_per_formula_unit": {"monoclinic (P2₁/c)": {"r²SCAN+rVV10": -19.4, "r²SCAN": -35.3, "PBEsol": -35.9, "LDA": -24.3, "HSE06": -43.3, "methods_agree_on_the_sign": "yes"}, "antipolar orthorhombic (Pbca)": {"r²SCAN+rVV10": -12.0, "r²SCAN": -9.9, "PBEsol": -9.5, "LDA": -9.0, "HSE06": -8.7, "methods_agree_on_the_sign": "yes"}, "tetragonal (P4₂/nmc)": {"r²SCAN+rVV10": 33.8, "r²SCAN": 32.9, "PBEsol": 28.4, "LDA": 23.1, "HSE06": 27.7, "methods_agree_on_the_sign": "yes"}, "non-polar orthorhombic (Pbcn)": {"r²SCAN+rVV10": 80.3, "r²SCAN": 40.4, "PBEsol": 76.6, "HSE06": 22.3, "methods_agree_on_the_sign": "yes among these, but there is no value in LDA"}}, "lowest_of_these": {"r²SCAN+rVV10": "monoclinic", "r²SCAN": "monoclinic", "PBEsol": "monoclinic", "LDA": "monoclinic", "HSE06": "monoclinic"}, "r²SCAN+rVV10_over_the_polar_phase_in_two_other_quasi_random_arrangements_searched_once_meV_per_formula_unit": [{"monoclinic": -24.9, "antipolar": -25.1, "tetragonal": 25.6, "Pbcn": 63.4}, {"monoclinic": -24.6, "antipolar": -17.3, "tetragonal": 23.4, "Pbcn": 71.8}], "changes": {"from": "HfO2, stress-free", "the monoclinic (P2₁/c) phase's energy over the polar phase's, in meV per formula unit": {"r²SCAN+rVV10": 24.8, "r²SCAN": 26.4, "PBEsol": 24.9, "LDA": 25.3, "HSE06": 26.0, "methods_agree_on_the_sign": "yes"}, "the antipolar orthorhombic (Pbca) phase's energy over the polar phase's, in meV per formula unit": {"r²SCAN+rVV10": 7.8, "r²SCAN": 6.1, "PBEsol": 7.2, "LDA": 9.6, "HSE06": 4.7, "methods_agree_on_the_sign": "yes"}, "the tetragonal (P4₂/nmc) phase's energy over the polar phase's, in meV per formula unit": {"r²SCAN+rVV10": -47.5, "r²SCAN": -49.8, "PBEsol": -46.9, "LDA": -45.2, "HSE06": -49.5, "methods_agree_on_the_sign": "yes"}, "the non-polar orthorhombic (Pbcn) phase's energy over the polar phase's, in meV per formula unit": {"r²SCAN+rVV10": 14.4, "r²SCAN": 20.0, "PBEsol": 14.0, "HSE06": 26.4, "methods_agree_on_the_sign": "yes among these, but there is no value in LDA"}, "the polar phase's gap, in eV": {"r²SCAN+rVV10": -1.09, "r²SCAN": -1.03, "PBEsol": -0.95, "LDA": -0.97, "HSE06": -1.18, "methods_agree_on_the_sign": "yes"}, "the polar phase's last filled and first empty levels, in eV": {"HSE06": [0.01, -1.17]}}, "phases": {"polar orthorhombic (Pca2₁)": {"search": "PET-MAD relaxed 91 starts, of which 91 kept this phase, and r²SCAN+rVV10 refined 12.", "r²SCAN+rVV10": {"a_b_c_A": [5.26, 5.042, 5.084], "volume_per_cation_site_A3": 33.71, "by_element": {"Pr": {"coordination": 6.5, "bond_A": 2.358, "bader_charge_e": 2.21}, "Hf": {"coordination": 6.6, "bond_A": 2.129, "bader_charge_e": 2.73}, "O": {"coordination": 3.3, "bond_A": 2.134, "bader_charge_e": -1.37}}, "mean_anion_shifts_from_fluorite_A": {"tetragonal_along_a": 0.348, "polar_along_c": 0.277, "antipolar_along_c": 0.278}, "rms_shift_from_the_pure_phase_A": 0.12}, "r²SCAN": {"a_b_c_A": [5.277, 5.055, 5.1]}, "PBEsol": {"a_b_c_A": [5.256, 5.042, 5.082]}, "LDA": {"a_b_c_A": [5.208, 5.001, 5.037]}, "gap_eV": {"r²SCAN+rVV10": 3.89, "r²SCAN": 3.95, "PBEsol": 3.43, "LDA": 3.4, "HSE06": 4.96}, "lowest_sites_found": [{"what": "anion vacancy", "bonded_sites": ["Hf", "Hf", "Pr"], "nearest_dopant_A": 2.0}]}, "monoclinic (P2₁/c)": {"search": "PET-MAD relaxed 91 starts, of which 91 kept this phase, and r²SCAN+rVV10 refined 17.", "r²SCAN+rVV10": {"a_b_c_A": [5.27, 5.112, 5.222], "angles_deg": [90.0, 90.0, 98.8], "volume_per_cation_site_A3": 34.75, "by_element": {"Pr": {"coordination": 6.2, "bond_A": 2.329, "bader_charge_e": 2.21}, "Hf": {"coordination": 6.6, "bond_A": 2.126, "bader_charge_e": 2.72}, "O": {"coordination": 3.4, "bond_A": 2.133, "bader_charge_e": -1.36}}}, "r²SCAN": {"a_b_c_A": [5.311, 5.139, 5.221], "angles_deg": [90.0, 90.0, 99.1]}, "PBEsol": {"a_b_c_A": [5.287, 5.122, 5.213], "angles_deg": [90.0, 90.0, 99.2]}, "LDA": {"a_b_c_A": [5.226, 5.072, 5.178], "angles_deg": [90.0, 90.0, 99.1]}, "gap_eV": {"r²SCAN+rVV10": 4.01, "r²SCAN": 4.04, "PBEsol": 3.52, "LDA": 3.49, "HSE06": 5.07}, "last_filled_and_first_empty_levels'_shifts_from_the_polar_phase_eV": {"HSE06": [0.0, 0.11]}, "lowest_sites_found": [{"what": "anion vacancy", "bonded_sites": ["Hf", "Hf", "Pr"], "nearest_dopant_A": 2.1}]}, "antipolar orthorhombic (Pbca)": {"search": "PET-MAD relaxed 91 starts, of which 91 kept this phase, and r²SCAN+rVV10 refined 6.", "r²SCAN+rVV10": {"a_b_c_A": [5.246, 5.035, 5.087], "volume_per_cation_site_A3": 33.59, "by_element": {"Pr": {"coordination": 7.0, "bond_A": 2.377, "bader_charge_e": 2.23}, "Hf": {"coordination": 6.6, "bond_A": 2.129, "bader_charge_e": 2.73}, "O": {"coordination": 3.3, "bond_A": 2.134, "bader_charge_e": -1.37}}}, "r²SCAN": {"a_b_c_A": [5.256, 5.052, 5.103]}, "PBEsol": {"a_b_c_A": [5.242, 5.036, 5.085]}, "LDA": {"a_b_c_A": [5.199, 4.993, 5.04]}, "gap_eV": {"r²SCAN+rVV10": 4.57, "r²SCAN": 4.62, "PBEsol": 4.05, "LDA": 4.02, "HSE06": 5.7}, "last_filled_and_first_empty_levels'_shifts_from_the_polar_phase_eV": {"HSE06": [-0.08, 0.65]}, "lowest_sites_found": [{"what": "anion vacancy", "bonded_sites": ["Hf", "Hf", "Hf", "Hf"], "nearest_dopant_A": 4.1}]}, "tetragonal (P4₂/nmc)": {"search": "PET-MAD relaxed 147 starts, of which 123 kept this phase, and r²SCAN+rVV10 refined 18.", "r²SCAN+rVV10": {"a_b_c_A": [5.186, 5.099, 5.093], "volume_per_cation_site_A3": 33.67, "by_element": {"Pr": {"coordination": 7.7, "bond_A": 2.41, "bader_charge_e": 2.23}, "Hf": {"coordination": 6.6, "bond_A": 2.132, "bader_charge_e": 2.73}, "O": {"coordination": 3.3, "bond_A": 2.141, "bader_charge_e": -1.37}}, "rms_shift_from_the_pure_phase_A": 0.28, "share_of_Hf_and_Zr_with_eight_bonds_of_those_that_vacancies_allow": 0.57}, "r²SCAN": {"a_b_c_A": [5.225, 5.117, 5.102]}, "PBEsol": {"a_b_c_A": [5.176, 5.095, 5.093]}, "LDA": {"a_b_c_A": [5.118, 5.052, 5.053]}, "gap_eV": {"r²SCAN+rVV10": 4.76, "r²SCAN": 4.73, "PBEsol": 4.27, "LDA": 4.23, "HSE06": 5.94}, "last_filled_and_first_empty_levels'_shifts_from_the_polar_phase_eV": {"HSE06": [-0.03, 0.95]}, "lowest_sites_found": [{"what": "anion vacancy", "bonded_sites": ["Hf", "Hf", "Hf", "Hf"], "nearest_dopant_A": 4.3}]}, "non-polar orthorhombic (Pbcn)": {"search": "PET-MAD relaxed 91 starts, of which 91 kept this phase, and r²SCAN+rVV10 refined 5.", "r²SCAN+rVV10": {"a_b_c_A": [5.644, 4.971, 5.208], "volume_per_cation_site_A3": 36.53, "by_element": {"Pr": {"coordination": 6.0, "bond_A": 2.353, "bader_charge_e": 2.23}, "Hf": {"coordination": 5.7, "bond_A": 2.079, "bader_charge_e": 2.73}, "O": {"coordination": 2.8, "bond_A": 2.085, "bader_charge_e": -1.37}}}, "r²SCAN": {"a_b_c_A": [5.713, 4.96, 5.239]}, "PBEsol": {"a_b_c_A": [5.657, 4.969, 5.207]}, "gap_eV": {"r²SCAN+rVV10": 3.84, "r²SCAN": 3.85, "PBEsol": 3.47, "HSE06": 4.91}, "last_filled_and_first_empty_levels'_shifts_from_the_polar_phase_eV": {"HSE06": [-0.24, -0.29]}, "lowest_sites_found": [{"what": "anion vacancy", "bonded_sites": ["Hf", "Hf", "Pr"], "nearest_dopant_A": 2.0}]}}, "r²SCAN+rVV10_structure_of_the_polar_phase": {"cell_A": [[10.52, 0.0, 0.0], [0.0, 10.083, 0.0], [0.0, 0.0, 10.168]], "fractional_positions": {"Pr": "0.0082 0.0013 0.0048; 0.2442 0.4959 0.2492", "Hf": "0.0156 0.0092 0.4993; 0.9793 0.2472 0.2544; 0.9802 0.2432 0.7516; 0.0133 0.5113 0.0003; 0.0163 0.5103 0.5026; 0.9864 0.7402 0.2514; 0.9822 0.7372 0.7460; 0.2354 0.0153 0.2566; 0.2326 0.0047 0.7450; 0.2613 0.2321 0.9815; 0.2642 0.2389 0.5062; 0.2330 0.5098 0.7505; 0.2675 0.7428 0.9980; 0.2661 0.7442 0.5006; 0.5164 0.0086 0.0018; 0.5179 0.0068 0.5032; 0.5021 0.2360 0.2591; 0.4849 0.2416 0.7520; 0.5142 0.5114 0.9948; 0.5134 0.5130 0.4960; 0.4849 0.7479 0.2488; 0.4832 0.7418 0.7489; 0.7396 0.0086 0.2499; 0.7330 0.0083 0.7511; 0.7633 0.2462 0.0012; 0.7670 0.2425 0.5034; 0.7317 0.5146 0.2504; 0.7305 0.5089 0.7464; 0.7659 0.7371 0.9949; 0.7662 0.7433 0.4998", "O": "0.1465 0.1630 0.1332; 0.1161 0.1507 0.3774; 0.1305 0.1437 0.6238; 0.1239 0.1526 0.8657; 0.0511 0.4136 0.1815; 0.1758 0.4059 0.4523; 0.0624 0.4144 0.6916; 0.1898 0.4154 0.9508; 0.1265 0.6600 0.1194; 0.1166 0.6466 0.3781; 0.1342 0.6443 0.6243; 0.1162 0.6401 0.8711; 0.0720 0.9157 0.2112; 0.1901 0.9194 0.4412; 0.0646 0.9085 0.6803; 0.1936 0.9047 0.9181; 0.3863 0.1399 0.1254; 0.3727 0.1107 0.3759; 0.3854 0.1075 0.6246; 0.3688 0.0983 0.8724; 0.4155 0.3541 0.4069; 0.3136 0.3363 0.6859; 0.4281 0.3424 0.9287; 0.3909 0.6198 0.1181; 0.3741 0.6204 0.3794; 0.3807 0.6029 0.6255; 0.3666 0.6066 0.8724; 0.3225 0.8563 0.1718; 0.4330 0.8479 0.4268; 0.3200 0.8396 0.6770; 0.4400 0.8395 0.9278; 0.6364 0.1442 0.1280; 0.6218 0.1427 0.3809; 0.6346 0.1451 0.6287; 0.6113 0.1447 0.8791; 0.5434 0.4114 0.1754; 0.6727 0.4050 0.4234; 0.5630 0.4079 0.6730; 0.6776 0.4096 0.9255; 0.6339 0.6442 0.1241; 0.6168 0.6474 0.3737; 0.6302 0.6441 0.6217; 0.6174 0.6457 0.8715; 0.5695 0.9155 0.1816; 0.6844 0.9094 0.4281; 0.5667 0.9095 0.6790; 0.6842 0.9128 0.9321; 0.8757 0.1211 0.1359; 0.8667 0.1059 0.3802; 0.8836 0.1057 0.6258; 0.8550 0.1169 0.8702; 0.8045 0.3472 0.1811; 0.9273 0.3442 0.4320; 0.8149 0.3422 0.6785; 0.9344 0.3385 0.9344; 0.8798 0.6084 0.1231; 0.8647 0.6065 0.3725; 0.8798 0.6047 0.6226; 0.8636 0.5935 0.8718; 0.8259 0.8489 0.1688; 0.9334 0.8385 0.4334; 0.8139 0.8400 0.6779; 0.9263 0.8204 0.9173"}}, "notes_on_the_results": {"doubts": ["The cell that is listed as tetragonal is so only on average. It has distorted with the cell's own period, and only 57% of the Hf and Zr that could have eight bonds keep them. An undistorted tetragonal phase would lie higher.", "In LDA, the Pbcn phase relaxed to a structure nearer to the polar phase. It ended 0.12 Å rms from the pure polar phase, with 0 atoms over 0.7 Å from its sites, and 6% of the way to another variant of it."]}, "run_times": ["one phase's search with PET-MAD, and its r²SCAN+rVV10 relaxations in our DFT code, 20 runs (95 atoms): 371 to 3,644 s each on 8 vCPUs (AMD EPYC, AMD EPYC 9755, Intel Xeon, Intel Xeon Platinum 8124M).", "tighter r²SCAN+rVV10 relaxations of the phases in our DFT code, 15 runs (95 atoms): 66 to 116 s each on 8 vCPUs (AMD EPYC 9755).", "r²SCAN+rVV10 single points in our DFT code, with a search for lower electronic states and Bader charges (95 atoms): 2,256 s on 8 vCPUs (AMD EPYC 9755).", "the phases, bands and saddle relaxed again in r²SCAN, in our DFT code, with steps from PET-MAD (95 atoms): 2,764 s on 8 vCPUs (AMD EPYC 9755).", "tighter r²SCAN relaxations of the phases in our DFT code (95 atoms): 340 s on 8 vCPUs (AMD EPYC 9755).", "r²SCAN single points in our DFT code, with a search for lower electronic states (95 atoms): 1,069 s on 8 vCPUs (AMD EPYC 9755).", "the phases, bands and saddle relaxed again in PBEsol, in our DFT code, with steps from PET-MAD (95 atoms): 2,182 s on 8 vCPUs (AMD EPYC 9755).", "tighter PBEsol relaxations of the phases in our DFT code (95 atoms): 241 s on 8 vCPUs (AMD EPYC 9755).", "PBEsol single points in our DFT code, with a search for lower electronic states (95 atoms): 654 s on 8 vCPUs (AMD EPYC 9755).", "the phases, bands and saddle relaxed again in LDA, in our DFT code, with steps from PET-MAD (95 atoms): 3,528 s on 8 vCPUs (AMD EPYC 9755).", "tighter LDA relaxations of the phases in our DFT code (95 atoms): 184 s on 8 vCPUs (AMD EPYC 9755).", "LDA single points in our DFT code, with a search for lower electronic states (95 atoms): 784 s on 8 vCPUs (AMD EPYC 9755).", "HSE06 single points in our DFT code, with a search for lower electronic states, 2 runs (95 atoms): 82 to 95 s each on one H100.", "r²SCAN+rVV10 single points in our DFT code, with a search for lower electronic states, 3 runs (95 atoms): 291 to 387 s each on 8 vCPUs (AMD EPYC 9755)."]}